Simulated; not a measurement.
{"formula": "LiInGe2O6", "space_group": "C2/c", "property": "Bader charges", "method": {"name": "r²SCAN, with Bader's analysis of the density", "program": "our DFT code", "known_error": "In our tests on over 100 crystals, our DFT code's and VASP's mean charges of an element differed by 0.01 e in the median, and by about 0.3 e at most, in perchlorates, where our DFT code's match a calculation with all the electrons."}, "notes": ["A Bader charge is not an oxidation state: in a salt it's usually smaller, and in an alloy it also counts how the atoms share the space.", "Our own script averages the atoms' charges, and gives any maximum of the density on a bond between two like atoms of a non-metal or metalloid to those atoms.", "The remaining notes are on the crystal's structure and ground state.", "The gap in r²SCAN is typically 20 to 30% too narrow, by our tests."], "values": {"mean_charges_e": {"Li": 0.91, "In": 2.02, "Ge": 2.5, "O": -1.32}, "mean_basin_volumes_Å3": {"Li": 3.5, "In": 11.6, "Ge": 7.7, "O": 15.1}}, "structure": {"cell": {"a": 10.005, "b": 9.237, "c": 5.543, "beta": 109.08}, "sites": [["Li", "4e", 0, 0.2356, 0.25], ["In", "4e", 0, 0.8941, 0.25], ["Ge", "8f", 0.1959, 0.4123, 0.7288], ["O", "8f", 0.1172, 0.0807, 0.1523], ["O", "8f", 0.1241, 0.247, 0.6125], ["O", "8f", 0.1374, 0.4557, 0.9876]], "relaxed_in": "r²SCAN", "starting_structure": "a calculated one from the Alexandria database"}, "ground_state": {"method": "r²SCAN", "program": "our DFT code", "energy_above_hull_meV_per_atom": 5, "magnetic_order": "none"}, "run_times": {"this_property": ["Our DFT code, r²SCAN single point with Bader charges (20 atoms, 168 k-points): 14 s on 16 vCPUs (Intel Xeon)."]}}